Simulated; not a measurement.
{"formula": "Pt7InSn2Bi2", "space_group": "I4/mmm", "property": "electric field gradients and quadrupole couplings", "method": {"name": "r²SCAN", "program": "dft", "known_error": "These runs use's own PAW data, which differ from the ground state's."}, "notes": ["Spin–orbit coupling is left out, which can move the gradients at and beside Pt, In, Sn and Bi. In our tests it moved some heavy elements' by next to nothing, and Bi's in Bi₂Se₃ by over half."], "caution": "Some of these results are doubtful; see the notes after them.", "values": {"sites": {"Pt1": {"Vzz_1e21_V_per_m2": -13.2, "asymmetry": 0.0}, "Pt2": {"Vzz_1e21_V_per_m2": -24.5, "asymmetry": 0.0}, "Pt3": {"Vzz_1e21_V_per_m2": 7.06, "asymmetry": 0.24}, "In": {"Vzz_1e21_V_per_m2": null}, "Sn": {"Vzz_1e21_V_per_m2": -20.7, "asymmetry": 0.0}, "Bi": {"Vzz_1e21_V_per_m2": -9.59, "asymmetry": 0.0, "Vzz_axis": "along c (towards a neighbouring Pt)", "isotope": "209Bi", "quadrupole_coupling_size_MHz": 97.9, "highest_NQR_line_MHz": 16.3}}}, "structure": {"cell": {"a": 3.963, "c": 32.428}, "sites": [["Pt", "2a", 0, 0, 0], ["Pt", "4e", 0, 0, 0.2002], ["Pt", "8g", 0, 0.5, 0.0642], ["In", "2b", 0, 0, 0.5], ["Sn", "4e", 0, 0, 0.1194], ["Bi", "4e", 0, 0, 0.287]], "relaxed_in": "r²SCAN", "starting_structure": "a calculated one from the Alexandria database"}, "ground_state": {"method": "r²SCAN", "program": "dft", "energy_above_hull_meV_per_atom": 91, "magnetic_order": "none"}, "notes_on_the_results": {"notes": ["The gradients are for atoms at rest. Vzz is the tensor's principal value of largest size. A coupling is the size of eQVzz/h, for the isotope's tabulated quadrupole moment Q (Stone, IAEA, INDC(NDS)-0833, 2021, and for Bi arXiv:2503.19488). A site's number counts its element's sites in the structure's order.", "In 10²¹ V/m², Vzz comes out as +0.28 (asymmetry 0.00) at In. That isn't given as a value, since it changes much with the k-points.", "At Bi, a coarser mesh of k-points changes the gradient by 14%.", "By Löwdin's projections in the DFT code, Bi's p orbital along the axis of Vzz holds 1.04 electrons, and the two across it 0.99 each on average. These counts move charge from anions to cations, so they compare only between sites with like neighbours, and to about 0.03 electron. In our tests an imbalance of under 0.2 electron followed the gradient poorly.", "The gradient at Pt1, Pt2 and Pt3 is what is left of large parts that cancel.", "At Pt1, Pt2, Pt3 and Sn, a coarser mesh of k-points may change the gradient by up to a quarter, or by 0.04 × 10²¹ V/m² where it is small.", "We haven't compared a gradient at Pt1, Pt2 and Pt3 with measurement, so the known error doesn't cover it."]}, "run_times": {"this_property": ["r²SCAN single point with electric field gradients (12 atoms, 784 k-points): 98 s on 4 vCPUs (Intel Xeon).", "r²SCAN single point with electric field gradients on a coarser k-mesh as a check (12 atoms, 324 k-points): 52 s on 4 vCPUs (Intel Xeon).", "r²SCAN single point (12 atoms, 324 k-points): 56 s on 4 vCPUs (Intel Xeon).", "Together these used 14 vCPU-minutes."]}}